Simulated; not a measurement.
{"series": "Fluorite oxides with 2 In on cation sites and 1 anion vacancy, in a cell of 32 formula units, stress-free", "what_changes": "the host", "about": "These values are gathered from the members' own records, and the series may have further members that aren't given here. A pair of members is compared in the methods that have both. The methods disagree on it if two put it in opposite orders, each by more than any stated margin, and it's otherwise too close to tell if one is within that margin. Signs are counted likewise. A percentage is null where the mean size is within the margin. Agreement between methods doesn't show that they're right.", "quantities": [{"quantity": "the monoclinic (P2₁/c) phase's energy over the polar phase's, in meV per formula unit", "methods_and_checks": ["DFT, from structures that the learned potential PET-MAD proposed. Each semilocal functional has its own relaxations, and any other method is a single point on those of r²SCAN+rVV10. The nearest checks against measurements follow, for r²SCAN+rVV10. The tetragonal phase's energy over the monoclinic's at 0 K, against the heats of that change in hot HfO2 and ZrO2: 28% too high on 2 values (mark 30%); the change is 98% off. This missed our marks. Whether the dopants with which one lab found a high remanent polarisation (Y, La, Sr, Ba, Nd, Sm and Er) favour polar over monoclinic HfO2, at 6.25%, more than those with a low one (Al, Ga, In, Mg, Co and Ni): 42 of 42 pairs go the right way. This met our marks. The order within either group wasn't tested. Which way HfO2's phases move with more Y, Sr, Ba, Mg or Ce, against experiment: 5 of 6 go the right way. This met our marks. The wrong one is Mg's."], "members": [{"member": "HfO2", "r²SCAN+rVV10": -42.6, "r²SCAN": -59.2, "PBEsol": -57.0, "LDA": -46.2, "HSE06": -67.6}, {"member": "ZrO2", "r²SCAN+rVV10": -32.4, "r²SCAN": -47.9, "PBEsol": -48.5, "LDA": -35.7, "HSE06": -60.2}], "agreement": {"margin": 2.0, "all methods": {"on_each_member's_sign": {"agree": 2, "disagree": 0}, "on_each_pair's_order": {"agree": 1, "disagree": 0}}, "r²SCAN against r²SCAN+rVV10": {"on_each_member's_sign": {"agree": 2, "disagree": 0}, "on_each_pair's_order": {"agree": 1, "disagree": 0}, "mean_difference": -16.1, "mean_absolute_difference_as_percent_of_the_mean_size": 42.8, "mean_absolute_difference_in_changes_between_members_as_percent_of_their_mean_size": 10.8}, "PBEsol against r²SCAN+rVV10": {"on_each_member's_sign": {"agree": 2, "disagree": 0}, "on_each_pair's_order": {"agree": 1, "disagree": 0}, "mean_difference": -15.2, "mean_absolute_difference_as_percent_of_the_mean_size": 40.7, "mean_absolute_difference_in_changes_between_members_as_percent_of_their_mean_size": 16.7}, "LDA against r²SCAN+rVV10": {"on_each_member's_sign": {"agree": 2, "disagree": 0}, "on_each_pair's_order": {"agree": 1, "disagree": 0}, "mean_difference": -3.45, "mean_absolute_difference_as_percent_of_the_mean_size": 9.2, "mean_absolute_difference_in_changes_between_members_as_percent_of_their_mean_size": 2.9}, "HSE06 against r²SCAN+rVV10": {"on_each_member's_sign": {"agree": 2, "disagree": 0}, "on_each_pair's_order": {"agree": 1, "disagree": 0}, "mean_difference": -26.4, "mean_absolute_difference_as_percent_of_the_mean_size": 70.4, "mean_absolute_difference_in_changes_between_members_as_percent_of_their_mean_size": 27.5}}}, {"quantity": "the tetragonal (P4₂/nmc) phase's energy over the polar phase's, in meV per formula unit", "methods_and_checks": ["DFT, from structures that the learned potential PET-MAD proposed. Each semilocal functional has its own relaxations, and any other method is a single point on those of r²SCAN+rVV10. The nearest checks against measurements follow, for r²SCAN+rVV10. The tetragonal phase's energy over the monoclinic's at 0 K, against the heats of that change in hot HfO2 and ZrO2: 28% too high on 2 values (mark 30%); the change is 98% off. This missed our marks. Whether the dopants with which one lab found a high remanent polarisation (Y, La, Sr, Ba, Nd, Sm and Er) favour polar over monoclinic HfO2, at 6.25%, more than those with a low one (Al, Ga, In, Mg, Co and Ni): 42 of 42 pairs go the right way. This met our marks. The order within either group wasn't tested. Which way HfO2's phases move with more Y, Sr, Ba, Mg or Ce, against experiment: 5 of 6 go the right way. This met our marks. The wrong one is Mg's."], "members": [{"member": "HfO2", "note": "Its own record lists a doubt. The cell that is listed as tetragonal is so only on average. It has distorted with the cell's own period, and only 57% of the Hf and Zr that could have eight bonds keep them. An undistorted tetragonal phase would lie higher.", "r²SCAN+rVV10": 49.8, "r²SCAN": 49.8, "PBEsol": 43.8, "LDA": 39.9, "HSE06": 44.9}, {"member": "ZrO2", "r²SCAN+rVV10": 12.4, "r²SCAN": 17.6, "PBEsol": 12.8, "LDA": -3.7, "HSE06": 19.2}], "agreement": {"margin": 2.0, "all methods": {"on_each_member's_sign": {"agree": 1, "disagree": 1}, "on_each_pair's_order": {"agree": 1, "disagree": 0}}, "r²SCAN against r²SCAN+rVV10": {"on_each_member's_sign": {"agree": 2, "disagree": 0}, "on_each_pair's_order": {"agree": 1, "disagree": 0}, "mean_difference": 2.6, "mean_absolute_difference_as_percent_of_the_mean_size": 8.4, "mean_absolute_difference_in_changes_between_members_as_percent_of_their_mean_size": 13.9}, "PBEsol against r²SCAN+rVV10": {"on_each_member's_sign": {"agree": 2, "disagree": 0}, "on_each_pair's_order": {"agree": 1, "disagree": 0}, "mean_difference": -2.8, "mean_absolute_difference_as_percent_of_the_mean_size": 10.3, "mean_absolute_difference_in_changes_between_members_as_percent_of_their_mean_size": 17.1}, "LDA against r²SCAN+rVV10": {"on_each_member's_sign": {"agree": 1, "disagree": 1}, "on_each_pair's_order": {"agree": 1, "disagree": 0}, "mean_difference": -13.0, "mean_absolute_difference_as_percent_of_the_mean_size": 41.8, "mean_absolute_difference_in_changes_between_members_as_percent_of_their_mean_size": 16.6}, "HSE06 against r²SCAN+rVV10": {"on_each_member's_sign": {"agree": 2, "disagree": 0}, "on_each_pair's_order": {"agree": 1, "disagree": 0}, "mean_difference": 0.95, "mean_absolute_difference_as_percent_of_the_mean_size": 18.8, "mean_absolute_difference_in_changes_between_members_as_percent_of_their_mean_size": 31.3}}}, {"quantity": "the polar phase's gap, in eV", "methods_and_checks": ["DFT, from structures that the learned potential PET-MAD proposed. Each semilocal functional has its own relaxations, and any other method is a single point on those of r²SCAN+rVV10. The gap counts a defect's level. The nearest checks against measurements follow. The HSE06 gap, against a film of Hf0.5Zr0.5O2: 6% too high on 1 value (mark 10%). This met our marks."], "members": [{"member": "HfO2", "r²SCAN+rVV10": 3.94, "r²SCAN": 4.01, "PBEsol": 3.49, "LDA": 3.48, "HSE06": 5.07}, {"member": "ZrO2", "r²SCAN+rVV10": 3.84, "r²SCAN": 3.9, "PBEsol": 3.41, "LDA": 3.4, "HSE06": 4.95}], "agreement": {"margin": 0.03, "all methods": {"on_each_member's_sign": {"agree": 2, "disagree": 0}, "on_each_pair's_order": {"agree": 1, "disagree": 0}}, "r²SCAN against r²SCAN+rVV10": {"on_each_member's_sign": {"agree": 2, "disagree": 0}, "on_each_pair's_order": {"agree": 1, "disagree": 0}, "mean_difference": 0.065, "mean_absolute_difference_as_percent_of_the_mean_size": 1.7, "mean_absolute_difference_in_changes_between_members_as_percent_of_their_mean_size": 10.0}, "PBEsol against r²SCAN+rVV10": {"on_each_member's_sign": {"agree": 2, "disagree": 0}, "on_each_pair's_order": {"agree": 1, "disagree": 0}, "mean_difference": -0.44, "mean_absolute_difference_as_percent_of_the_mean_size": 11.3, "mean_absolute_difference_in_changes_between_members_as_percent_of_their_mean_size": 20.0}, "LDA against r²SCAN+rVV10": {"on_each_member's_sign": {"agree": 2, "disagree": 0}, "on_each_pair's_order": {"agree": 1, "disagree": 0}, "mean_difference": -0.45, "mean_absolute_difference_as_percent_of_the_mean_size": 11.6, "mean_absolute_difference_in_changes_between_members_as_percent_of_their_mean_size": 20.0}, "HSE06 against r²SCAN+rVV10": {"on_each_member's_sign": {"agree": 2, "disagree": 0}, "on_each_pair's_order": {"agree": 1, "disagree": 0}, "mean_difference": 1.12, "mean_absolute_difference_as_percent_of_the_mean_size": 28.8, "mean_absolute_difference_in_changes_between_members_as_percent_of_their_mean_size": 20.0}}}, {"quantity": "the barrier to uniform reversal by the tetragonal structure, in meV per formula unit", "methods_and_checks": ["DFT, from structures that the learned potential PET-MAD proposed. Each semilocal functional has its own relaxations, and any other method is a single point on those of r²SCAN+rVV10. A barrier is its top over the starting state, so it leaves out the larger climb from any lower structure on the way. Barriers have no measured values. The nearest checks against measurements follow, for r²SCAN+rVV10. The steepest slope of a uniform reversal's energy against its polarisation, on the route where it's least, against the coercive fields along c of (111) HfO2 films with Ce, Y or Zr: 7.7 times as large on 5 values (mark 50%). This missed our marks. Films switch by nuclei and moving walls."], "members": [{"member": "HfO2", "r²SCAN+rVV10": 65.5, "r²SCAN": 66.2, "PBEsol": 61.5, "LDA": 59.0, "HSE06": 62.8}, {"member": "ZrO2", "r²SCAN+rVV10": 30.0, "r²SCAN": 30.2, "PBEsol": 29.9, "LDA": 26.4, "HSE06": 30.3}], "agreement": {"margin": 2.0, "all methods": {"on_each_member's_sign": {"agree": 2, "disagree": 0}, "on_each_pair's_order": {"agree": 1, "disagree": 0}}, "r²SCAN against r²SCAN+rVV10": {"on_each_member's_sign": {"agree": 2, "disagree": 0}, "on_each_pair's_order": {"agree": 1, "disagree": 0}, "mean_difference": 0.45, "mean_absolute_difference_as_percent_of_the_mean_size": 0.9, "mean_absolute_difference_in_changes_between_members_as_percent_of_their_mean_size": 1.4}, "PBEsol against r²SCAN+rVV10": {"on_each_member's_sign": {"agree": 2, "disagree": 0}, "on_each_pair's_order": {"agree": 1, "disagree": 0}, "mean_difference": -2.05, "mean_absolute_difference_as_percent_of_the_mean_size": 4.3, "mean_absolute_difference_in_changes_between_members_as_percent_of_their_mean_size": 11.0}, "LDA against r²SCAN+rVV10": {"on_each_member's_sign": {"agree": 2, "disagree": 0}, "on_each_pair's_order": {"agree": 1, "disagree": 0}, "mean_difference": -5.05, "mean_absolute_difference_as_percent_of_the_mean_size": 10.6, "mean_absolute_difference_in_changes_between_members_as_percent_of_their_mean_size": 8.2}, "HSE06 against r²SCAN+rVV10": {"on_each_member's_sign": {"agree": 2, "disagree": 0}, "on_each_pair's_order": {"agree": 1, "disagree": 0}, "mean_difference": -1.2, "mean_absolute_difference_as_percent_of_the_mean_size": 3.1, "mean_absolute_difference_in_changes_between_members_as_percent_of_their_mean_size": 8.5}}}, {"quantity": "the barrier to uniform reversal across the cation planes, in meV per formula unit", "methods_and_checks": ["DFT, from structures that the learned potential PET-MAD proposed. Each semilocal functional has its own relaxations, and any other method is a single point on those of r²SCAN+rVV10. A barrier is its top over the starting state, so it leaves out the larger climb from any lower structure on the way. Barriers have no measured values. The nearest checks against measurements follow, for r²SCAN+rVV10. The steepest slope of a uniform reversal's energy against its polarisation, on the route where it's least, against the coercive fields along c of (111) HfO2 films with Ce, Y or Zr: 7.7 times as large on 5 values (mark 50%). This missed our marks. Films switch by nuclei and moving walls."], "members": [{"member": "HfO2", "r²SCAN+rVV10": 180.3, "r²SCAN": 190.2, "PBEsol": 178.7, "LDA": 178.5, "HSE06": 205.9}, {"member": "ZrO2", "r²SCAN+rVV10": 145.5, "r²SCAN": 155.3, "PBEsol": 147.4, "LDA": 147.2, "HSE06": 174.3}], "agreement": {"margin": 2.0, "all methods": {"on_each_member's_sign": {"agree": 2, "disagree": 0}, "on_each_pair's_order": {"agree": 1, "disagree": 0}}, "r²SCAN against r²SCAN+rVV10": {"on_each_member's_sign": {"agree": 2, "disagree": 0}, "on_each_pair's_order": {"agree": 1, "disagree": 0}, "mean_difference": 9.85, "mean_absolute_difference_as_percent_of_the_mean_size": 6.0, "mean_absolute_difference_in_changes_between_members_as_percent_of_their_mean_size": 0.3}, "PBEsol against r²SCAN+rVV10": {"on_each_member's_sign": {"agree": 2, "disagree": 0}, "on_each_pair's_order": {"agree": 1, "disagree": 0}, "mean_difference": 0.15, "mean_absolute_difference_as_percent_of_the_mean_size": 1.1, "mean_absolute_difference_in_changes_between_members_as_percent_of_their_mean_size": 10.1}, "LDA against r²SCAN+rVV10": {"on_each_member's_sign": {"agree": 2, "disagree": 0}, "on_each_pair's_order": {"agree": 1, "disagree": 0}, "mean_difference": -0.05, "mean_absolute_difference_as_percent_of_the_mean_size": 1.1, "mean_absolute_difference_in_changes_between_members_as_percent_of_their_mean_size": 10.1}, "HSE06 against r²SCAN+rVV10": {"on_each_member's_sign": {"agree": 2, "disagree": 0}, "on_each_pair's_order": {"agree": 1, "disagree": 0}, "mean_difference": 27.2, "mean_absolute_difference_as_percent_of_the_mean_size": 16.7, "mean_absolute_difference_in_changes_between_members_as_percent_of_their_mean_size": 9.2}}}, {"quantity": "the barrier on the lowest free path found, in meV per formula unit", "methods_and_checks": ["DFT, from structures that the learned potential PET-MAD proposed. Each semilocal functional has its own relaxations, and any other method is a single point on those of r²SCAN+rVV10. A barrier is its top over the starting state, so it leaves out the larger climb from any lower structure on the way. On a free path the rows of atoms needn't reverse in step, so its barrier depends on the cell's size. The main method is r²SCAN+rVV10. The other methods have only the saddle that is highest in the main one. Barriers have no measured values. The nearest checks against measurements follow, for r²SCAN+rVV10. The steepest slope of a uniform reversal's energy against its polarisation, on the route where it's least, against the coercive fields along c of (111) HfO2 films with Ce, Y or Zr: 7.7 times as large on 5 values (mark 50%). This missed our marks. Films switch by nuclei and moving walls."], "members": [{"member": "HfO2", "r²SCAN+rVV10": 58.3, "r²SCAN": 57.1, "PBEsol": 53.7, "LDA": 53.1, "HSE06": 53.5}, {"member": "ZrO2", "r²SCAN+rVV10": 28.9, "r²SCAN": 29.3, "PBEsol": 28.7, "LDA": 24.5, "HSE06": 29.5}], "agreement": {"margin": 2.0, "all methods": {"on_each_member's_sign": {"agree": 2, "disagree": 0}, "on_each_pair's_order": {"agree": 1, "disagree": 0}}, "r²SCAN against r²SCAN+rVV10": {"on_each_member's_sign": {"agree": 2, "disagree": 0}, "on_each_pair's_order": {"agree": 1, "disagree": 0}, "mean_difference": -0.4, "mean_absolute_difference_as_percent_of_the_mean_size": 1.8, "mean_absolute_difference_in_changes_between_members_as_percent_of_their_mean_size": 5.4}, "PBEsol against r²SCAN+rVV10": {"on_each_member's_sign": {"agree": 2, "disagree": 0}, "on_each_pair's_order": {"agree": 1, "disagree": 0}, "mean_difference": -2.4, "mean_absolute_difference_as_percent_of_the_mean_size": 5.5, "mean_absolute_difference_in_changes_between_members_as_percent_of_their_mean_size": 15.0}, "LDA against r²SCAN+rVV10": {"on_each_member's_sign": {"agree": 2, "disagree": 0}, "on_each_pair's_order": {"agree": 1, "disagree": 0}, "mean_difference": -4.8, "mean_absolute_difference_as_percent_of_the_mean_size": 11.0, "mean_absolute_difference_in_changes_between_members_as_percent_of_their_mean_size": 2.7}, "HSE06 against r²SCAN+rVV10": {"on_each_member's_sign": {"agree": 2, "disagree": 0}, "on_each_pair's_order": {"agree": 1, "disagree": 0}, "mean_difference": -2.1, "mean_absolute_difference_as_percent_of_the_mean_size": 6.2, "mean_absolute_difference_in_changes_between_members_as_percent_of_their_mean_size": 18.4}}}, {"quantity": "the polarisation that reverses by the tetragonal structure, in μC/cm²", "methods_and_checks": ["DFT, from structures that the learned potential PET-MAD proposed. Each semilocal functional has its own relaxations, and any other method is a single point on those of r²SCAN+rVV10. The nearest checks against measurements follow, for r²SCAN+rVV10. The polarisation by the tetragonal route, against spontaneous ones inferred from Y-doped HfO2 films: 12% off on 3 values (mark 20%). This met our marks. That polarisation, against √3 times the remanent one of (111) HfO2 films with Ce, Y or Zr: 2.1 times as large on 5 values (mark 20%); the changes are 46% off; 2 of 2 go the right way. This missed our marks. A remanent value counts only the part of a film that is polar and switches."], "members": [{"member": "HfO2", "r²SCAN+rVV10": 50.0, "r²SCAN": 48.5, "PBEsol": 50.5, "LDA": 52.7}, {"member": "ZrO2", "r²SCAN+rVV10": 49.5, "r²SCAN": 47.7, "PBEsol": 50.2, "LDA": 51.9}], "agreement": {"margin": 0.3, "all methods": {"on_each_member's_sign": {"agree": 2, "disagree": 0}, "on_each_pair's_order": {"agree": 0, "disagree": 0, "too_close_to_tell": 1}}, "r²SCAN against r²SCAN+rVV10": {"on_each_member's_sign": {"agree": 2, "disagree": 0}, "on_each_pair's_order": {"agree": 1, "disagree": 0}, "mean_difference": -1.65, "mean_absolute_difference_as_percent_of_the_mean_size": 3.3, "mean_absolute_difference_in_changes_between_members_as_percent_of_their_mean_size": 60.0}, "PBEsol against r²SCAN+rVV10": {"on_each_member's_sign": {"agree": 2, "disagree": 0}, "on_each_pair's_order": {"agree": 0, "disagree": 0, "too_close_to_tell": 1}, "mean_difference": 0.6, "mean_absolute_difference_as_percent_of_the_mean_size": 1.2, "mean_absolute_difference_in_changes_between_members_as_percent_of_their_mean_size": 40.0}, "LDA against r²SCAN+rVV10": {"on_each_member's_sign": {"agree": 2, "disagree": 0}, "on_each_pair's_order": {"agree": 1, "disagree": 0}, "mean_difference": 2.55, "mean_absolute_difference_as_percent_of_the_mean_size": 5.1, "mean_absolute_difference_in_changes_between_members_as_percent_of_their_mean_size": 60.0}}}, {"quantity": "the polarisation that reverses across the cation planes, in μC/cm²", "methods_and_checks": ["DFT, from structures that the learned potential PET-MAD proposed. Each semilocal functional has its own relaxations, and any other method is a single point on those of r²SCAN+rVV10. The nearest checks against measurements follow, for r²SCAN+rVV10. The polarisation by the tetragonal route, against spontaneous ones inferred from Y-doped HfO2 films: 12% off on 3 values (mark 20%). This met our marks. That polarisation, against √3 times the remanent one of (111) HfO2 films with Ce, Y or Zr: 2.1 times as large on 5 values (mark 20%); the changes are 46% off; 2 of 2 go the right way. This missed our marks. A remanent value counts only the part of a film that is polar and switches."], "members": [{"member": "HfO2", "r²SCAN+rVV10": 68.4, "r²SCAN": 69.3, "PBEsol": 68.0, "LDA": 67.8}, {"member": "ZrO2", "r²SCAN+rVV10": 67.2, "r²SCAN": 68.4, "PBEsol": 67.0, "LDA": 67.2}], "agreement": {"margin": 0.3, "all methods": {"on_each_member's_sign": {"agree": 2, "disagree": 0}, "on_each_pair's_order": {"agree": 1, "disagree": 0}}, "r²SCAN against r²SCAN+rVV10": {"on_each_member's_sign": {"agree": 2, "disagree": 0}, "on_each_pair's_order": {"agree": 1, "disagree": 0}, "mean_difference": 1.05, "mean_absolute_difference_as_percent_of_the_mean_size": 1.5, "mean_absolute_difference_in_changes_between_members_as_percent_of_their_mean_size": 25.0}, "PBEsol against r²SCAN+rVV10": {"on_each_member's_sign": {"agree": 2, "disagree": 0}, "on_each_pair's_order": {"agree": 1, "disagree": 0}, "mean_difference": -0.3, "mean_absolute_difference_as_percent_of_the_mean_size": 0.4, "mean_absolute_difference_in_changes_between_members_as_percent_of_their_mean_size": 16.7}, "LDA against r²SCAN+rVV10": {"on_each_member's_sign": {"agree": 2, "disagree": 0}, "on_each_pair's_order": {"agree": 1, "disagree": 0}, "mean_difference": -0.3, "mean_absolute_difference_as_percent_of_the_mean_size": 0.4, "mean_absolute_difference_in_changes_between_members_as_percent_of_their_mean_size": 50.0}}}]}